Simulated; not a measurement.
{"formula": "MgRuBi", "space_group": "I4/mmm", "property": "orbital make-up of the electronic states", "method": {"name": "r²SCAN, with Löwdin's projections of the states", "program": "our DFT code", "known_error": "In our tests on 61 crystals, our DFT code and VASP agreed within 0.05 eV on a centre and 1 point on a share nine times in ten, but another choice of orbitals often changes a share by 10 to 60% of itself, and typically moves a centre by 0.1 eV, or by 0.3 for an early metal's d and 0.7 for a metal's p."}, "notes": ["Our DFT code projects the states on free atoms' orbitals, made orthogonal by Löwdin's method, and our own script averages over energy, so counts and shares are approximate.", "A shell's centre is the mean energy of the middle 80% of its filled states, over all its element's atoms, and its marks are the means around their 10% and 90% points. Its count includes its share of the bonds, so a formally empty shell has one too.", "Energies are from the Fermi level, and states are counted down to −12 eV, or −17 for Bi 6s and Bi 6p. A shell may have gaps between its marks, so its centre is a mean and needn't be a level. Weight in a distant band can pull a mark far out, and the centre too.", "Densities of states are of both spins, and are converged to about 5%, except beside narrow peaks and in dips. Those at the Fermi level are averaged over about 0.1 eV, so beside a steep edge they take in its tail.", "The rest of the states lies in shells that aren't named, such as most elements' outer s, or in no orbital, as between the atoms. Most metals' empty p shells aren't projected on, so their neighbours' counts and shares take in part of that weight.", "These states are calculated without spin–orbit coupling, which would split Bi 6p."], "values": {"filled_shells": {"Ru 4d": {"electrons_per_atom": 7.8, "centre_eV": -1.74, "lower_mark_eV": -3.8, "upper_mark_eV": -0.5}, "Bi 6s": {"electrons_per_atom": 1.8, "centre_eV": -11.18, "lower_mark_eV": -11.9, "upper_mark_eV": -7.3}, "Bi 6p": {"electrons_per_atom": 3.7, "centre_eV": -3.02, "lower_mark_eV": -5.0, "upper_mark_eV": -0.8}}, "states_at_the_fermi_level_per_eV_per_atom": 0.45, "mean_states_per_eV_per_atom_in_ranges_from_the_fermi_level": {"−1.5 to 0 eV": 1.03, "−0.3 to 0 eV": 0.55, "0 to 0.3 eV": 0.27, "0 to 1.5 eV": 0.36}, "shares_at_the_fermi_level_percent": {"Ru 4d": 67, "Bi 6p": 26, "Bi 6s": 1, "the rest": 7}, "states_at_the_fermi_level_per_eV_per_atom_of_its_element": {"Ru 4d": 0.91, "Bi 6s": 0.007, "Bi 6p": 0.35}}, "structure": {"cell": {"a": 4.416, "c": 12.718}, "sites": [["Mg", "4e", 0, 0, 0.1205], ["Ru", "4c", 0, 0.5, 0], ["Bi", "4e", 0, 0, 0.3626]], "relaxed_in": "r²SCAN", "starting_structure": "a calculated one from the Alexandria database"}, "ground_state": {"method": "r²SCAN", "program": "our DFT code", "energy_above_hull_meV_per_atom": 41, "magnetic_order": "none"}, "notes_on_the_results": {"notes": ["Within 1.5 eV of the Fermi level the density of states, per eV and atom and averaged over about 0.1 eV, is highest (1.76) at −0.95 eV. It stays above half of that from −1.23 to −0.28 eV. Within 1.5 eV of the Fermi level it is lowest (0.11) at +0.45 eV."]}, "run_times": {"this_property": ["Our DFT code, r²SCAN single point with density of states (6 atoms, 9×9×9 k-mesh, 16×16×16 k-mesh for the density of states): 15 s on 16 vCPUs (AMD EPYC)."]}}